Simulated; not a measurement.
{"film": "Mo5Si3", "face": "Mo₅Si₃(110)", "precursor": "MoOCl4", "co_reactants": ["SiH4"], "about": "A calculated cycle of thermal atomic layer deposition (ALD), in growth on one face of the film itself, so it says nothing of nucleation on another material. Its values are calculated, and use a measurement only where they say so. The precursor and the process may never have been tried, and volatility wasn't calculated. * marks an adsorbed species, (g) a gas and (s) a solid. Formulas show which atoms are joined, and no multiple bonds.", "caveat": "In rev-vdW-DF2's tests of this slab with Cl, CO and an adatom, a finer k-mesh than the energies' moved an energy of adsorption by up to 0.01 eV (0.7%), a wider cell (where the site was the same) by 0.010 eV (0.5%), and more held layers by 0.11 eV (5.8%), where the percentages are of those energies' mean size.", "series": ["Thermal ALD on Mo₅Si₃(110) with SiH4, in which the metal's precursor changes", "Thermal ALD on Mo₅Si₃(110) from MoOCl4, in which the co-reactant changes", "Thermal ALD from MoOCl4 and SiH4, in which the film or its face changes"], "conditions": "MoOCl4 at 10 Pa for 2 s, then SiH4 at 100 Pa for 10 s, each followed by 5 s in vacuum.", "method": {"slab": "The slab was cut from the crystal at rev-vdW-DF2's lattice (a = 9.661, c = 4.905 Å), and is 6.8 Å thick, with its lowest 39% of atoms held and Si outermost. In rev-vdW-DF2 it had the lowest surface energy of 18 endings of 3 low-index faces that aren't polar, each in its smallest cell, at chemical potentials midway between those of the film's equilibria with its two neighbouring solids.", "dft": "Plane-wave PAW DFT in our DFT code. Each adsorbed fragment and each step was calculated alone on a slab about 11 to 14 Å wide. Learned potentials proposed poses and paths, and rev-vdW-DF2 gave the structures and the adsorbates' harmonic vibrations. r²SCAN+rVV10, optB88-vdW and RPBE are single points on those. optB88-vdW is close kin to rev-vdW-DF2, so their agreement shows little. RPBE has no dispersion, and can leave a molecule unbound on those structures, which acts as a false barrier to its landing, so its kinetics means little for bulky precursors.", "network": "The steps were listed by rule: the loss of each ligand, the scissions of small fragments, chosen transfers of H and of ligands, and the ways to volatile products. A step outside that list may be faster. A metal complex or silane that any of our cycles doses is taken only in the pose in which it lands, even where a step makes it on the face. Some have a form that is lower by 0.2 to about 2 eV, so such a step can be far too slow.", "rates": "Harmonic transition-state theory, on the adsorbates' own modes less a saddle's lowest, with those under 50 cm⁻¹ raised to that, and ideal gases with their full entropy. There's no tunnelling, and equivalent paths count once. Diffusion and a molecule's landing in its adsorbed state are assumed to have no barrier. An atom joins or leaves a solid, with no barrier, as a bare adatom. On a flat face a lone one usually lies well above the solid, so the last ligand may leave more easily at a real step or island. A metal atom can also do so with one of the face's O, as at a kink, and in a further run with one halogen. Either can give etching, which may or may not be real. Where DFT's layers of a compound film's own elements, or of Al or Zn, gather into islands, atoms also pass straight between those and the solids, which can speed etching as well as growth, though a step's values are a lone adatom's. Other atoms first have to leave theirs.", "simulation": "Our own mean-field rate equations, with 15 sites a nm² and nothing fitted to measurements, ran from the clean face for up to 100 cycles. Residues can go on building up for thousands, so even a growth that isn't marked as still changing may later fall, or stop. By-products never return, one with a metal, Si or B but no C or H leaves no faster than its vapour pressure in that functional allows (where it isn't also a reactant, and the calculated solids and 100 Pa of O2 can make it up; RPBE's is often many powers of ten above the others', and can give false etching), and the face keeps its structure. In a cycle, residues stay on top and block the face, and a solid that their chemical potentials favour is only noted. The precursor was also run by itself, on the steps that all its cycles on this face share, and once more with its metal's carbides, nitrides, oxides and phosphides free to grow and one atomic layer of the film within reach. Any carbon of its own can also become graphite, with no barrier, in a third such run, and in no other. In those three its own O, and its N except on a nitride, are crowded as its other fragments are. No other solid has a surface of its own, so the model can miss the growth of an oxide that ends a real window. The cycles ended sooner only where they repeated exactly, or were very slow to integrate. Any others are marked as still changing if their deposit varied by over 5% plus 0.005 atoms a nm² in the last 30, unless they swing. A swing's mean can depend on the time steps. The metal and each calculated compound of the film's two elements can grow, with no barrier to nucleation or to mixing, though a bare metal atom reaches a compound only through its pure solid, and one atomic layer of the earlier film can react in each cycle, or in the whole of a reactant's run by itself. Many windows rest on that depth. Si or B that nothing takes up stays adsorbed, so its dose limits itself by assumption. Bare foreign adatoms that are under 1e-20 a site name no solid, unless the face also holds islands of them, or bare carbon chains.", "crowding": "A fragment's binding weakens as in DFT's layers of it, or of one with the same two or more atoms other than H, and steeply beyond the densest, which a small cell can make too sharp for a large ligand. Any other, and NH3, is raised by the layer's spreading pressure times its van der Waals footprint, and if it's volatile by at most its binding. Any attraction in DFT's layers is left out, unless single atoms gather into islands. A gas with a calculated vapour pressure counts as volatile above 1e-4 Pa, a sharp switch that can itself start or stop the growth. Only this cycle's own layers lend their curves, so another cycle on this face may crowd the same fragment differently. A molecule that may lie on top of the layer takes almost no room, so one that evaporates slowly can pile up past a layer. A metal complex's saddle is raised as its reactants are, and any other by the mean of its two sides. There are no hydrogen bonds between unlike species, so NH3 and H2O are hindered too much. In 5678 of our rev-vdW-DF2 calculations of a fragment or a saddle in a layer of another, made after this rule was chosen, the mean rise was 0.52 eV, and 0.80 eV by this rule, whose mean error was 0.50 eV (77% of the rises' mean size). 40% of those layers were of O, CO, Cl or F, and 75% on pure metals. A full layer can jam, since a step's products need their whole size in it, which can give a false lack of growth. Growth can be very sensitive to those sizes: making one residue 7% smaller cut one cycle's a hundredfold, and giving fragments that differ only in H their own sizes, in place of one, moved some onsets by over 200 K, in several functionals alike. The model also assumes that H crowds only H, that bare metal atoms crowd only each other, that a co-reactant's own O, N, halogen, Si, B, Al or Zn species crowd only each other (but for O beside a halide or oxide precursor), and that all the rest crowd each other. In DFT's layers those groups do crowd each other. The assumption stands in for a real layer's defects and for reactions on top of it, so the groups' amounts can add up to more than a real face holds. One further run has a single group."}, "checks_against_measurements": ["This model missed our pass mark against published processes (70% of each outcome right, and temperatures within 50 K, better than guessing their median and 75% in order). So did an earlier version, whose cases guided its changes. It ran at its own doses, on flat faces, and is fitted to no case, but wasn't built blind to any. Growth counted, self-limited or not, at any temperature that the paper tried, unless one foreign solid stayed favoured. The figures are rev-vdW-DF2's. Its new cases are too few for a pass. Of 6 processes that grew the metal, it grew it in 3, but all of those are just old cases with one more dose. In 6 that grew an oxide or a nitride, it grew no metal, but nothing else either. For 7 precursors, its temperatures of decomposition were a mean 219 K from the published ones (42% of the absolute temperature; +162 K with its sign), or 120 K (23%; +40 K) if their carbon can become graphite, against 85 K for guessing their median. Many of the published ones are only upper bounds, and one is disputed. On the old cases, which are no test of the changes, it grew the metal in 19 of the 24 that did (RPBE in 4, and rev-vdW-DF2 in 2 if every adsorbate crowds every other), and wrongly in 3 of the 11 that didn't. It was off by 78 K (16%; +58 K) in 18 lowest reported temperatures of growth, against 47 K for guessing, and by 267 K (50%; +255 K) in 8 of decomposition, or 126 K (24%; +37 K) with graphite, against 86 K. Temperatures outside 50 to 650 °C count as those ends, and without graphite 9 of the 15 precursors didn't decompose below 650 °C. Most of the processes that grew the metal burn the ligands of Ru, Rh or Ir, and none confirms the model's growth from a chloride, or of a silicide or an aluminide.", "The model also missed our pass mark on published processes for Co, Cu, Ni, Pt, W and four nitrides, with no silicide or aluminide among them. They were listed beforehand, but the model was then changed after runs on closely related cycles, and a few weren't calculated. In rev-vdW-DF2 it grew the metal in 13 of 15 that did (7 if every adsorbate crowds every other, and 4 in RPBE), though two of those were only a Cu precursor's own decomposition. The count stayed at 13 until more of nitrogen's steps were added, which made it 14, but that came after these results had been seen, so the gain is no test. It grew the metal in just 2 of 12 more that had been set aside as poorer tests. It grew a conducting nitride in 2 of 10 that did, and only from 450 °C. Of 28 that gave an oxide, another nitride or nothing, it wrongly grew the conductor in 11 (4 with that crowding), and nothing in 14. With O₂ or O₃ as the only co-reactant, all 12 processes of Co, Cu, Ni and W really gave oxides, but it gave the metal in 7. It was off by a mean 122 K (23% of the absolute temperature; +89 K with its sign) in 11 lowest reported temperatures of growth, most of all on the nitrides, against 79 K for guessing their median. In 11 temperatures of decomposition, many only bounds and none on Cu or Ni, it was off by 264 K (51%; +264 K), or 135 K (26%; +84 K) with graphite, against 66 K. Those figures count as 650 °C the 2 that didn't grow below that, and the 7 that didn't decompose (1 with graphite).", "Against the tabulated enthalpies of 26 whole reactions of 12 precursors (halides, carbonyls and RuO₄), for each molecule of precursor, the mean absolute error was 1.57 eV (47% of the mean size) in rev-vdW-DF2, 1.59 (47%) in r²SCAN+rVV10, 1.94 (57%) in optB88-vdW and 1.76 (52%) in RPBE. Every one was too far uphill in every method, so the methods' spread doesn't show this error. VASP repeated three of them in all but RPBE, and was a further 0.05 to 0.36 eV uphill (2% to 13% of the error). In rev-vdW-DF2, 93 differences between them of over 0.3 eV (5.1 on average) were 15% off, and 95% had the right sign. So rev-vdW-DF2 missed our pass mark (0.5 eV and 15%). For 3 that burn two precursors' ligands, the mean absolute error was 5.53 eV (8.9% of the mean size) in rev-vdW-DF2, 4.46 (7.1%) in r²SCAN+rVV10, 5.67 (9.1%) in optB88-vdW and 4.88 (7.8%) in RPBE. So rev-vdW-DF2 missed our pass mark (the same).", "Against 15 barriers of small molecules on Ru, Rh, Ir and NiAl, derived from measurements (three are those of functionals that match molecular beams, one of them RPBE), the mean absolute error was 0.41 eV (46% of the mean size) in rev-vdW-DF2, 0.50 (55%) in r²SCAN+rVV10, 0.35 (39%) in optB88-vdW and 0.16 (18%) in RPBE. On average rev-vdW-DF2 put the 7 from the gas 0.56 eV (77%) too low, the 5 splittings on the surface 0.29 eV (31%) too low and the 3 recombinations 0.28 eV (22%) too high. In rev-vdW-DF2, 29 differences between them of over 0.2 eV (0.87 on average) were 58% off, and 86% had the right sign. So rev-vdW-DF2 missed our pass mark (0.2 eV and 25%, with differences under 50% off and 85% right in sign). RPBE met it. Trends between faces are barely tested. No measured case had a halogen, a precursor or a large ligand, or was on Mo or a silicide.", "Against 9 binding energies of H, O and small molecules on Ru, Rh and Ir, derived from measurements, the mean absolute error was 0.33 eV (29% of the mean size) in rev-vdW-DF2, 0.49 (43%) in r²SCAN+rVV10, 0.33 (29%) in optB88-vdW and 0.29 (25%) in RPBE. In rev-vdW-DF2, all of them were too strong. RPBE's error is mostly that of NH₃ and two alkanes, which it binds too weakly or not at all. In rev-vdW-DF2, 7 differences between them of over 0.2 eV (0.61 on average) were 25% off, and 100% had the right sign. So rev-vdW-DF2 missed our pass mark (0.2 eV and 25%, with differences under 50% off and 85% right in sign). Trends between faces are barely tested. No measured case had a halogen, a precursor or a large ligand, or was on Mo or a compound."], "this_network": {"fragments": 44, "steps": {"with a saddle": 60, "with no saddle on their lowest proposed path": 1, "with an estimated top": 6, "dropped, since a fragment of theirs falls apart by itself": 1}, "layers": 9}, "how_steps_are_given": "Each functional's list is the reaction energy and the barrier (electronic, in eV), and log10 of the rate constant per second at 200, 300 and 400 °C. All are for the bare face, and count from reactants that lie apart, so crowding changes them. A rate is the constant times each reactant's coverage, and a landing's is for one site at its dose's pressure. The bonds and the prefactor are rev-vdW-DF2's, and the prefactor goes with the electronic barrier at 300 °C. The lists of fastest steps rank only scissions, chosen transfers and desorption, and not additions or most other reverse steps, which may be faster.", "cycle": {"simulation": "rev-vdW-DF2's at 400 °C", "outcome": "no growth of Mo5Si3, with solid SiO2 favoured", "route": "A closed route for one unit of film, which doesn't run at any useful rate. It's pieced together from the commonest steps in any of that simulation's cycles, with a preference for taking up a co-reactant and for ordinary by-products.", "net": {"reaction": "5 MoOCl4(g) + 13 SiH4(g) → Mo5Si3(s) + 5 SiCl4(g) + 5 SiO(g) + 26 H2(g)", "electronic energy, and free energy at 200, 300 and 400 °C with each gas at 1 bar, in eV": {"rev-vdW-DF2": [-8.92, -19.33, -21.29, -23.31], "r²SCAN+rVV10": [-8.25, -18.66, -20.62, -22.64], "optB88-vdW": [-7.38, -17.79, -19.76, -21.77], "RPBE": [-6.65, -17.06, -19.02, -21.04]}, "agreement": "The functionals agree on the sign at 300 °C, where they differ by up to 2.27 eV, or 11% of its mean size.", "by_other_methods": {"about": "Enthalpy at 298 K, partly from measurement. The gases and the solid's free atoms are in each method, in Gaussians, with rev-vdW-DF2's vibrations. The atoms condense by their elements' measured enthalpies of sublimation (CRC Handbook, 2000), and a compound forms from its elements in rev-vdW-DF2. It has no spin–orbit coupling, whose lowering of a heavy atom would put deposition further downhill. No rate or simulation uses it. Against the tabulated enthalpies of 12 reductions of gaseous halides and oxides by H₂, the mean absolute error was 0.46 eV (20% of the mean size) in ωB97M-V, 0.55 (23%) in ωB97M(2) and 0.35 (15%) in CCSD(T). So ωB97M-V missed our pass mark (0.5 eV and 15%). On the 26 reactions by which the slabs' methods were checked, the mean absolute error was 0.72 eV (21% of the mean size) in ωB97M-V, 0.85 (25%) in ωB97M(2) and 0.32 (9.4%) in CCSD(T). On the 3 that burn ligands, the mean absolute error was 1.68 eV (2.7% of the mean size) in ωB97M-V, 1.68 (2.7%) in ωB97M(2) and 0.32 (2.1%) in CCSD(T) (on the 1 that gave a value). No scored case had Rh or Ir.", "enthalpy_at_25_°C_eV": {"CCSD(T)": -17.82, "ωB97M-V": -19.57, "ωB97M(2)": -15.18}}}, "doses": [{"dose": "MoOCl4", "sum": "5 MoOCl4(g) + 8 Si* → Mo5Si3(s) + 5 SiCl4(g) + 5 O*", "steps": [{"step": "MoOCl4(g) → MoOCl4*", "times": "5", "rev-vdW-DF2": [-3.47, 0.0, 3.7, 3.7, 3.6], "r²SCAN+rVV10": [-3.83, 0.0, 3.7, 3.7, 3.6], "optB88-vdW": [-3.39, 0.0, 3.7, 3.7, 3.6], "RPBE": [-1.52, 0.0, 3.7, 3.7, 3.6]}, {"step": "MoOCl4* → MoOCl3* + Cl*, with no saddle by assumption", "times": "5", "note": "Many starts of MoOCl4* fell apart as they relaxed on the learned potential PET-MAD, so the simulation lets it split and rejoin with no saddle, beside any path that has one. DFT didn't test that.", "reaction_energy_eV": {"rev-vdW-DF2": -1.19, "r²SCAN+rVV10": -1.21, "optB88-vdW": -1.22, "RPBE": -1.22}}, {"step": "MoOCl3* → MoOCl2* + Cl*", "times": "5", "rev-vdW-DF2": [-0.74, 0.18, 10.7, 11.0, 11.2], "r²SCAN+rVV10": [-0.8, 0.19, 10.6, 11.0, 11.2], "optB88-vdW": [-0.72, 0.17, 10.8, 11.1, 11.3], "RPBE": [-0.57, 0.16, 10.9, 11.2, 11.4], "bonds_at_the_saddle": "Mo–Cl 3.33 Å", "log10_prefactor": 12.6}, {"step": "MoOCl2* → MoOCl* + Cl*", "times": "5", "rev-vdW-DF2": [-0.13, 0.85, 4.9, 6.4, 7.5], "r²SCAN+rVV10": [-0.09, 0.92, 4.1, 5.8, 7.0], "optB88-vdW": [-0.17, 0.78, 5.6, 7.1, 8.1], "RPBE": [-0.17, 0.48, 8.8, 9.7, 10.3], "bonds_at_the_saddle": "Mo–Cl 3.90 Å", "log10_prefactor": 13.9}, {"step": "MoOCl* → MoO* + Cl*", "times": "5", "note": "Its lowest proposed path only rose, with no saddle, so the barrier is a lower bound for that path.", "rev-vdW-DF2": [0.12, 0.19, 10.5, 10.9, 11.1], "r²SCAN+rVV10": [0.19, 0.21, 10.4, 10.7, 11.0], "optB88-vdW": [0.1, 0.17, 10.7, 11.0, 11.3], "RPBE": [-0.26, 0.14, 11.1, 11.3, 11.5], "log10_prefactor": 12.6}, {"step": "MoO* → Mo(s) + O*, as at a kink, with no saddle by assumption", "times": "5", "reaction_energy_eV": {"rev-vdW-DF2": -1.42, "r²SCAN+rVV10": -1.5, "optB88-vdW": -1.4, "RPBE": -0.92}}, {"step": "5/3 Mo(s) + Si* → 1/3 Mo5Si3(s)", "times": "3", "reaction_energy_eV": {"rev-vdW-DF2": -1.21, "r²SCAN+rVV10": -1.34, "optB88-vdW": -1.14, "RPBE": -1.21}}, {"step": "Cl* + Si* → SiCl*", "times": "5", "rev-vdW-DF2": [0.14, 1.08, 1.7, 3.7, 5.1], "r²SCAN+rVV10": [0.13, 1.22, 0.1, 2.4, 4.0], "optB88-vdW": [0.09, 1.03, 2.2, 4.1, 5.4], "RPBE": [-0.01, 0.91, 3.4, 5.1, 6.3], "bonds_at_the_saddle": "Si–Cl 2.17 Å", "log10_prefactor": 13.1}, {"step": "SiCl* + Cl* → SiCl2*", "times": "5", "rev-vdW-DF2": [0.33, 1.11, 1.0, 3.1, 4.5], "r²SCAN+rVV10": [0.36, 1.24, -0.3, 1.9, 3.6], "optB88-vdW": [0.3, 1.1, 1.1, 3.2, 4.6], "RPBE": [0.22, 1.1, 1.1, 3.1, 4.6], "bonds_at_the_saddle": "Si–Cl 3.04 Å", "log10_prefactor": 12.8}, {"step": "SiCl2* + Cl* → SiCl3*", "times": "5", "rev-vdW-DF2": [0.82, 1.13, 0.7, 2.8, 4.2], "r²SCAN+rVV10": [0.86, 1.19, 0.0, 2.3, 3.8], "optB88-vdW": [0.83, 1.15, 0.5, 2.6, 4.1], "RPBE": [0.8, 0.99, 2.1, 4.0, 5.2], "bonds_at_the_saddle": "Si–Cl 2.43 Å", "log10_prefactor": 12.7}, {"step": "SiCl3* + Cl* → SiCl4*", "times": "5", "rev-vdW-DF2": [1.62, 2.14, -9.8, -5.8, -3.0], "r²SCAN+rVV10": [1.55, 2.21, -10.5, -6.4, -3.5], "optB88-vdW": [1.54, 2.12, -9.6, -5.6, -2.9], "RPBE": [0.87, 1.73, -5.4, -2.2, 0.1], "bonds_at_the_saddle": "Si–Cl 2.23 Å", "log10_prefactor": 13.0}, {"step": "SiCl4* → SiCl4(g)", "times": "5", "rev-vdW-DF2": [0.4, 0.4, 12.0, 12.6, 12.9], "r²SCAN+rVV10": [0.43, 0.43, 11.8, 12.3, 12.7], "optB88-vdW": [0.51, 0.51, 10.8, 11.6, 12.1], "RPBE": [-0.22, 0.0, 13.0, 13.1, 13.1], "log10_prefactor": 16.1}]}, {"dose": "SiH4", "sum": "13 SiH4(g) + 5 O* → 5 SiO(g) + 26 H2(g) + 8 Si*", "steps": [{"step": "SiH4(g) → SiH4*", "times": "13", "rev-vdW-DF2": [-1.12, 0.0, 5.2, 5.1, 5.1], "r²SCAN+rVV10": [-1.26, 0.0, 5.2, 5.1, 5.1], "optB88-vdW": [-1.0, 0.0, 5.2, 5.1, 5.1], "RPBE": [-0.52, 0.0, 5.2, 5.1, 5.1]}, {"step": "SiH4* → SiH3* + H*, with no saddle by assumption", "times": "13", "note": "Many starts of SiH4* fell apart as they relaxed on the learned potential PET-MAD, so the simulation lets it split and rejoin with no saddle, beside any path that has one. DFT didn't test that.", "reaction_energy_eV": {"rev-vdW-DF2": -0.72, "r²SCAN+rVV10": -0.73, "optB88-vdW": -0.76, "RPBE": -0.71}}, {"step": "SiH3* → SiH2* + H*", "times": "13", "rev-vdW-DF2": [0.0, 0.61, 6.9, 7.9, 8.7], "r²SCAN+rVV10": [0.0, 0.59, 7.1, 8.1, 8.8], "optB88-vdW": [0.0, 0.64, 6.5, 7.6, 8.4], "RPBE": [0.01, 0.56, 7.4, 8.3, 9.0], "bonds_at_the_saddle": "Si–H 1.83 Å", "log10_prefactor": 13.3}, {"step": "SiH2* → SiH* + H*", "times": "13", "rev-vdW-DF2": [-0.3, 0.32, 9.5, 10.0, 10.4], "r²SCAN+rVV10": [-0.38, 0.19, 10.9, 11.2, 11.4], "optB88-vdW": [-0.24, 0.39, 8.8, 9.4, 9.9], "RPBE": [-0.25, 0.24, 10.3, 10.7, 10.9], "bonds_at_the_saddle": "Si–H 1.88 Å", "log10_prefactor": 12.8}, {"step": "SiH* → Si* + H*", "times": "13", "rev-vdW-DF2": [0.0, 0.35, 9.8, 10.4, 10.8], "r²SCAN+rVV10": [0.0, 0.4, 9.2, 9.9, 10.4], "optB88-vdW": [0.08, 0.36, 9.7, 10.3, 10.7], "RPBE": [-0.04, 0.26, 10.7, 11.2, 11.5], "bonds_at_the_saddle": "Si–H 2.01 Å", "log10_prefactor": 13.5}, {"step": "Si* + O* → SiO*", "times": "5", "rev-vdW-DF2": [0.19, 0.59, 6.7, 7.8, 8.6], "r²SCAN+rVV10": [0.29, 0.74, 5.2, 6.5, 7.5], "optB88-vdW": [0.12, 0.58, 6.9, 8.0, 8.7], "RPBE": [0.26, 0.59, 6.8, 7.8, 8.6], "bonds_at_the_saddle": "O–Si 2.30 Å", "log10_prefactor": 13.0}, {"step": "SiO* → SiO(g)", "times": "5", "rev-vdW-DF2": [2.32, 2.32, -7.3, -3.2, -0.3], "r²SCAN+rVV10": [2.62, 2.62, -10.6, -5.8, -2.6], "optB88-vdW": [2.24, 2.24, -6.5, -2.5, 0.3], "RPBE": [1.66, 1.66, -0.3, 2.6, 4.7], "log10_prefactor": 17.2}, {"step": "2 H* → H2*", "times": "26", "note": "Its top is the highest of several saddles.", "rev-vdW-DF2": [1.01, 1.18, 2.1, 4.3, 6.0], "r²SCAN+rVV10": [1.17, 1.29, 0.9, 3.4, 5.2], "optB88-vdW": [0.96, 1.14, 2.5, 4.7, 6.3], "RPBE": [0.86, 1.11, 2.8, 5.0, 6.5], "bonds_at_the_saddle": "H–H 0.76 Å", "log10_prefactor": 14.8}, {"step": "H2* → H2(g)", "times": "26", "rev-vdW-DF2": [0.06, 0.06, 11.4, 11.4, 11.3], "r²SCAN+rVV10": [0.05, 0.05, 11.5, 11.4, 11.4], "optB88-vdW": [0.07, 0.07, 11.3, 11.2, 11.2], "RPBE": [-0.01, 0.0, 12.2, 12.0, 11.8], "log10_prefactor": 11.9}]}]}, "competing_reactions": {"fastest_steps_of_each_reactant_and_ligand": {"MoOCl4*": [{"step": "MoOCl4* → MoOCl3* + Cl*", "rev-vdW-DF2": [-1.19, 0.1, 11.9, 12.1, 12.2], "r²SCAN+rVV10": [-1.21, 0.12, 11.7, 11.9, 12.1], "optB88-vdW": [-1.22, 0.08, 12.1, 12.3, 12.4], "RPBE": [-1.22, 0.06, 12.4, 12.5, 12.5], "bonds_at_the_saddle": "Mo–Cl 3.06 Å", "log10_prefactor": 13.0}, {"step": "MoOCl4* → MoCl4* + O*", "note": "In DFT further bonds parted beyond its top.", "rev-vdW-DF2": [-1.01, 0.32, 9.7, 10.2, 10.6], "r²SCAN+rVV10": [-1.07, 0.31, 9.7, 10.3, 10.7], "optB88-vdW": [-1.02, 0.31, 9.7, 10.2, 10.7], "RPBE": [-1.01, 0.31, 9.8, 10.3, 10.7], "bonds_at_the_saddle": "Mo–O 2.34 Å", "log10_prefactor": 13.0}, {"step": "MoOCl4* + Si* → MoOCl3* + SiCl*", "rev-vdW-DF2": [-1.05, 1.01, 2.8, 4.7, 6.0], "r²SCAN+rVV10": [-1.08, 1.09, 1.9, 4.0, 5.4], "optB88-vdW": [-1.13, 0.88, 4.3, 5.9, 7.0], "RPBE": [-1.23, 0.75, 5.6, 7.0, 8.0], "bonds_at_the_saddle": "Mo–Cl 3.04 Å, Cl–Si 2.20 Å", "log10_prefactor": 13.6}, {"step": "MoOCl4* → MoOCl4(g)", "rev-vdW-DF2": [3.47, 3.47, -17.6, -11.3, -6.9], "r²SCAN+rVV10": [3.83, 3.83, -21.4, -14.5, -9.7], "optB88-vdW": [3.39, 3.39, -16.7, -10.6, -6.3], "RPBE": [1.52, 1.52, 3.2, 5.8, 7.7], "log10_prefactor": 19.2}], "SiH4*": [{"step": "SiH4* → SiH3* + H*, with no saddle by assumption", "values": "as above"}, {"step": "SiH4* → SiH3* + H*", "note": "Its top isn't a converged saddle, but is held where a learned potential's was.", "rev-vdW-DF2": [-0.72, 0.2, 10.9, 11.3, 11.6], "r²SCAN+rVV10": [-0.73, 0.23, 10.6, 11.1, 11.4], "optB88-vdW": [-0.76, 0.16, 11.4, 11.7, 11.9], "RPBE": [-0.71, 0.22, 10.7, 11.1, 11.4], "log10_prefactor": 13.1}, {"step": "SiH4* → SiH4(g)", "rev-vdW-DF2": [1.12, 1.12, 4.3, 6.3, 7.6], "r²SCAN+rVV10": [1.26, 1.26, 2.8, 5.1, 6.6], "optB88-vdW": [1.0, 1.0, 5.6, 7.3, 8.5], "RPBE": [0.52, 0.52, 10.7, 11.6, 12.2], "log10_prefactor": 16.1}]}, "the_precursor_alone": {"about": "One dose and purge of the precursor on the clean face at 400 °C, in rev-vdW-DF2's simulation.", "gases_given_off_less_taken_up_per_nm2": {"MoOCl4(g)": -930, "MoOCl3(g)": 920, "Cl2(g)": 450, "MoCl4(g)": 9.5, "SiCl4(g)": 5.6, "MoO2Cl2(g)": 0.023, "Cl(g)": 0.012}, "left_on_each_nm2": {"O*": 10, "Cl*": 1.0, "MoCl3*": 0.77}, "doubt": "For its gases to leave at 400 °C, the model's crowding has to weaken their binding: Cl2's by at least 2.6 eV. On a real face they may stay, or react in another way.", "one_of_its_routes": "MoOCl4(g) → MoOCl3(g) + 1/2 Cl2(g)", "steps": [{"step": "MoOCl4(g) → MoOCl4*", "values": "as above"}, {"step": "MoOCl4* → MoOCl3* + Cl*, with no saddle by assumption", "values": "as above"}, {"step": "MoOCl3* → MoOCl3(g)", "rev-vdW-DF2": [3.43, 3.43, -16.0, -9.8, -5.5], "r²SCAN+rVV10": [3.58, 3.58, -17.6, -11.2, -6.6], "optB88-vdW": [3.34, 3.34, -15.0, -9.0, -4.8], "RPBE": [1.63, 1.63, 3.2, 6.0, 8.0], "log10_prefactor": 20.3}, {"step": "2 Cl* → Cl2(g)", "times": "1/2", "note": "No minimum was found for Cl2*, whose pieces stand for it.", "rev-vdW-DF2": [4.95, 4.95, -36.1, -27.0, -20.7], "r²SCAN+rVV10": [5.28, 5.28, -39.6, -30.0, -23.2], "optB88-vdW": [5.01, 5.01, -36.7, -27.6, -21.2], "RPBE": [4.1, 4.1, -27.1, -19.6, -14.4], "log10_prefactor": 16.5}]}, "by_thermodynamics": {"about": "Each reactant's most favourable overall reaction by itself or with the film, whatever its rate, among the calculated solids and this network's gases, by rev-vdW-DF2's free energy at 300 °C.", "MoOCl4": {"reaction": "11/8 Mo5Si3(s) + MoOCl4(g) → 21/8 Mo3Si(s) + 1/2 SiO2(s) + SiCl4(g)", "electronic energy, and free energy at 200, 300 and 400 °C with each gas at 1 bar, in eV": {"rev-vdW-DF2": [-3.15, -2.91, -2.87, -2.82], "r²SCAN+rVV10": [-3.61, -3.37, -3.33, -3.28], "optB88-vdW": [-3.27, -3.03, -2.99, -2.94], "RPBE": [-2.65, -2.41, -2.37, -2.33]}, "agreement": "The functionals agree on the sign at 300 °C, where they differ by up to 0.96 eV, or 33% of its mean size."}, "SiH4": {"reaction": "1/7 Mo5Si3(s) + SiH4(g) → 5/7 MoSi2(s) + 2 H2(g)", "electronic energy, and free energy at 200, 300 and 400 °C with each gas at 1 bar, in eV": {"rev-vdW-DF2": [-0.77, -1.26, -1.35, -1.44], "r²SCAN+rVV10": [-0.77, -1.25, -1.34, -1.44], "optB88-vdW": [-0.55, -1.04, -1.13, -1.22], "RPBE": [-0.56, -1.04, -1.13, -1.23]}, "agreement": "The functionals agree on the sign at 300 °C, where they differ by up to 0.22 eV, or 18% of its mean size."}}, "decomposition_in_the_gas": {"method": "Single points in Gaussian bases in our DFT code, on PBE0-D3(BJ) structures, for the single steps that a search with the learned potential OrbMol-v2 found likeliest. Saddles have transition-state theory's rates, and bonds that break without one a ceiling, from rejoining at every collision. The rates are for 10 Pa of the vapour in 100 Pa of N2, and are forward ones alone, so less is lost where the products rejoin. Surfaces, chains and routes of several steps aren't counted, and can be far faster. Against 5 measured rates of silanes' and aluminium alkyls' eliminations at high pressure, the rates were off by a mean factor of 18.1 in ωB97M-V, 19.8 in PBE0-D3(BJ) and 86.0 in r²SCAN-D4. As free-energy barriers, in ωB97M-V, 8 differences between them of over 0.2 eV (0.68 on average) were 29% off, and 100% had the right sign. So ωB97M-V missed our pass mark (tenfold, with differences under 50% off and 85% right in sign). No transition metal's rate was checked, nor the slowing at low pressure. These rates aren't in the simulation.", "MoOCl4": {"fastest_at_400_°C": "MoOCl4 → MoOCl3 + Cl", "log10 of a ceiling on the calculated channels' forward rate per second at 200, 300 and 400 °C": {"ωB97M-V": [-3.8, -0.9, 1.0], "PBE0-D3(BJ)": [-5.6, -2.3, -0.1], "r²SCAN-D4": [-8.2, -4.3, -1.8], "ωB97M(2)": [-5.7, -2.4, -0.2], "CCSD(T)": [-4.7, -1.6, 0.4]}}, "SiH4": {"fastest_at_400_°C": "SiH4 → SiH2 + H2", "doubts": ["This molecule is one of the check's. At 837 °C and high pressure, ωB97M-V's rate for single molecules is 7.4 times too slow."], "log10 of the calculated channels' forward rate per second at 200, 300 and 400 °C": {"ωB97M-V": [-13.9, -9.4, -6.3], "PBE0-D3(BJ)": [-14.8, -10.2, -6.9], "r²SCAN-D4": [-15.2, -10.5, -7.2], "ωB97M(2)": [-14.9, -10.2, -7.0], "CCSD(T)": [-14.4, -9.8, -6.7]}}}}, "simulated_growth": {"about": "Simulated every 25 °C. Growth is the metal's atoms a nm² in the last cycle, and counts from 0.15. It's unlimited, as in chemical vapour deposition, if it's over 30 or if a dose of the precursor by itself still deposits over a quarter as much after 200 to 1,900 s of it, on the shared steps, which lack any traps or routes that this cycle's add. That deposit may then still be changing, by tenfold or more. What one reactant deposits otherwise is named at about that share, and etching is a net loss of the metal. Such rates assume an endless supply of gas. Self-limited growth needn't be saturated, since the cycle may clear the residues that stop a reactant by itself. A window is where growth is self-limited, the metal's share of the deposit is within 9 at.% of the film's, the precursor doesn't go on depositing with its residues, and no foreign solid is named. One is named only if it's favoured at the end of every dose (in unlimited growth, of the precursor's), among the elements and the incomplete set of compounds, nearly all binary, that were calculated. The face also has to hold over one atom a nm² of each of its foreign elements, even if only in whole ligands, so a solid may be favoured within a window too. Of several, the one that gains most for each of its atoms is named, though another may be more stable. Where the cycles swing, and no solid passes that test in all of them, one that passes it in over half of them is named. All four functionals put every checked deposition from a halide, a carbonyl or RuO4 too far uphill, by about half of its enthalpy's mean size, so a lack of growth, or etching, may be false even where they agree.", "doubt": "SiO leaves as fast as its vapour pressure in the model allows at 550 to 650 °C in rev-vdW-DF2; 550 to 650 °C in optB88-vdW; 425 to 475 °C in RPBE. That rate is an upper bound, and the pressure can be several powers of ten off, so any etching, onset or end of growth there is unsure. At 325 °C in RPBE the cycles don't settle, but swing, and their mean is given. Such swings need the model's uniform layer, and may not be real. Up to 400 °C the film is etched as MoOCl3 in only some functionals (225 to 400 °C in RPBE), so that may be their error. Near or below the simulated amounts of O*, DFT's layers rebuild the face or react, so their saturation is unsure, and a real face may go on reacting.", "rev-vdW-DF2": {"°C": [100, 150, 200, 250, 300, 350, 400], "Mo in a cycle": [0, 0, 0, 0, 0, 0, 0], "Si in a cycle": [0, 0, 0, 0, 0, 0, 0], "Mo from the precursor alone": [0, 0, 0, 0, 0, 0, 0], "where_the_layer_swings_from_cycle_to_cycle_so_that_the_last_ones'_mean_is_given": "550 °C", "at_400_°C_where_the_cycles_give_no_growth": {"left_on_each_nm2": {"O*": 21}}}, "r²SCAN+rVV10": {"outcomes": {"50 to 650 °C": "no growth of Mo5Si3, with solid SiO2 favoured"}, "°C": [100, 150, 200, 250, 300, 350, 400], "Mo in a cycle": [0, 0, 0, 0, 0, 0, 0], "Si in a cycle": [0, 0, 0, 0, 0, 0, 0], "Mo from the precursor alone": [0, 0, 0, 0, 0, 0, 0], "at_400_°C_where_the_cycles_give_no_growth": {"left_on_each_nm2": {"O*": 22}}}, "optB88-vdW": {"outcomes": {"50 to 550 °C": "no growth of Mo5Si3, with solid SiO2 favoured", "625 °C": "self-limited growth, off the film's composition, with solid SiO2 favoured; a dose converts or removes nearly all of the main solid within reach, so the amounts may depend on that assumed depth", "650 °C": "etching; a dose converts or removes nearly all of the main solid within reach, so the amounts may depend on that assumed depth"}, "°C": [100, 150, 200, 250, 300, 350, 400], "Mo in a cycle": [0, 0, 0, 0, 0, 0, 0], "Si in a cycle": [0, 0, 0, 0, 0, 0, 0], "Mo from the precursor alone": [0, 0, 0, 0, 0, 0, 0], "at_400_°C_where_the_cycles_give_no_growth": {"left_on_each_nm2": {"O*": 20}}}, "RPBE": {"outcomes": {"50 °C": "no growth of Mo5Si3", "75 to 200 °C": "no growth of Mo5Si3, with solid SiO2 favoured", "225 to 650 °C": "etching; a dose converts or removes nearly all of the main solid within reach, so the amounts may depend on that assumed depth"}, "°C": [100, 150, 200, 250, 300, 350, 400], "Mo in a cycle": [0.013, 0.018, 0, -9.4], "Si in a cycle": [0, -5.6], "Mo from the precursor alone": [0, 0, -0.023, 0, 0, -0.0082, "etches all within reach"], "still_changing_in_the_last_cycle": "150 to 200 °C", "where_the_layer_swings_from_cycle_to_cycle_so_that_the_last_ones'_mean_is_given": "325 to 350 °C"}, "rev-vdW-DF2, if a metal atom can join or leave the film with one halogen, as at a kink": {"50 to 375 °C": "no growth of Mo5Si3, with solid SiO2 favoured", "525 °C": "no growth of Mo5Si3, with solid SiO2 favoured", "550 °C": "no growth of Mo5Si3, with solid SiO2 favoured; a dose converts or removes nearly all of the main solid within reach, so the amounts may depend on that assumed depth", "575 to 600 °C": "self-limited growth, off the film's composition, with solid SiO2 favoured; a dose converts or removes nearly all of the main solid within reach, so the amounts may depend on that assumed depth", "625 to 650 °C": "etching; a dose converts or removes nearly all of the main solid within reach, so the amounts may depend on that assumed depth"}}, "one_simulated_cycle": {"about": "Cycle 100 of rev-vdW-DF2's simulation at 400 °C, on each nm². Only the largest amounts are given.", "doses": [{"dose": "MoOCl4", "gases_given_off_less_taken_up": {"MoOCl4(g)": -0.0051, "MoCl4(g)": 0.0051}, "left_after_its_purge": {"O*": 21, "Si*": 18}, "change_in_solids": {}}, {"dose": "SiH4", "gases_given_off_less_taken_up": {}, "left_after_its_purge": {"O*": 21, "Si*": 18}, "change_in_solids": {}}], "atoms_still_piling_up_in_each_cycle": {"O": 0.0051}}, "simulated_window_up_to_400_°C": {"rev-vdW-DF2": "none", "r²SCAN+rVV10": "none", "optB88-vdW": "none", "RPBE": "none", "agreement": "No functional has one.", "rev-vdW-DF2, if every adsorbate crowds every other": "none", "rev-vdW-DF2, if a metal atom can join or leave the film with one halogen, as at a kink": "none"}}